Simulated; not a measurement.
{"formula": "KNaWF6", "space_group": "P-31c", "property": "magnetic ground state among collinear orders", "method": {"name": "r²SCAN+U (U = 3 eV on W)", "program": "dft", "known_error": "On oxides and halides with a U in our tests, it told rightly whether a magnet has a net moment or is an antiferromagnet in 158 of 184, missed measured ordered moments by 0.3 μB on average, and gave an order to 10 of 11 that really have none. Its competing phases and elements may have used any of our builds. Put on one zero, their energies agreed within 0.13 meV per atom in nine of ten, but about one magnetic run in fifty ended in another state."}, "notes": ["The moments are spins alone, and a site's is that within a sphere whose radius is about 0.4 of its atom's shortest bond. That holds only a third to three quarters of a 4d or 5d ion's spin.", "The values with spin–orbit coupling rest on a further run, with no atom moved and the spins started along c. All the others leave it out.", "This is the lowest state found from seven collinear starts.", "The gap in r²SCAN+U may be too narrow, but a U on Mo or W can also open a gap in a crystal that is really a metal.", "The magnetic orders were compared without spin–orbit coupling, which is strong on W, and can change which is lowest."], "caution": "Some of these results are doubtful; see the notes after them.", "values": {"magnetic_order": "ferromagnetic", "kind_of_order_is_decided_in_this_method": false, "net_moment_μB_per_formula_unit": 2.0, "magnetisation_T": 0.15, "site_moments_μB": {"W": 0.96, "F": 0.03}, "with_spin_orbit": {"sizes_of_spin_moments_μB": {"W": 0.92}, "net_spin_moment_μB_per_formula_unit": 1.92}, "without_it_on_the_same_k_points": {"sizes_of_spin_moments_μB": {"W": 0.96}, "net_spin_moment_μB_per_formula_unit": 2.0}}, "structure": {"cell": {"a": 5.709, "c": 11.029}, "sites": [["K", "2b", 0, 0, 0], ["Na", "2c", "1/3", "2/3", 0.25], ["W", "2d", "2/3", "1/3", 0.25], ["F", "12i", 0.0428, 0.3877, 0.6474]], "relaxed_in": "r²SCAN+U (U = 3 eV on W)", "starting_structure": "a calculated one from the Alexandria database"}, "ground_state": {"method": "r²SCAN+U", "program": "dft", "energy_above_hull_meV_per_atom": 24}, "notes_on_the_results": {"notes": ["The lowest orders that were compared lie within 1 meV per magnetic atom of each other, so in this method the crystal would order only below about 10 K, if at all, unless other pairs of spins couple more strongly.", "The lowest calculated mixture of competing phases rests on the fitted energy of W, with which that metal's compounds are usually off by 0.1 eV for each of its atoms, and seldom by over 0.3. Alloys and other metal-rich compounds of W are left out in r²SCAN+U, and one of them might lower the mixture.", "The magnetic order is undecided, since the lowest states are too close to rank with confidence. One of them has opposed spins and no net moment, and the values are for another.", "The electrons with a U may settle in several states, and this is the lowest that a search found in this cell."]}}